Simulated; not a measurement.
{"formula": "LaNiZnAl", "space_group": "R3m", "property": "orbital make-up of the electronic states", "method": {"name": "r²SCAN, with Löwdin's projections of the states", "program": "our DFT code", "known_error": "In our tests on 61 crystals, our DFT code and VASP agreed within 0.05 eV on a centre and 1 point on a share nine times in ten, but another choice of orbitals often changes a share by 10 to 60% of itself, and typically moves a centre by 0.1 eV, or by 0.3 for an early metal's d and 0.7 for a metal's p."}, "notes": ["Our DFT code projects the states on free atoms' orbitals, made orthogonal by Löwdin's method, and our own script averages over energy, so counts and shares are approximate.", "A shell's centre is the mean energy of the middle 80% of its filled states, over all its element's atoms, and its marks are the means around their 10% and 90% points. Its count includes its share of the bonds, so a formally empty shell has one too.", "In our tests against measurement (in arXiv:1505.05245 and arXiv:2007.11150), r²SCAN put the d states of Zn and Cd 1.6 to 3.2 eV too high.", "Energies are from the Fermi level, and states are counted down to −12 eV, or −17 for La 5d, Zn 3d and Al 3p. A shell may have gaps between its marks, so its centre is a mean and needn't be a level. Weight in a distant band can pull a mark far out, and the centre too.", "Densities of states are of both spins, and are converged to about 5%, except beside narrow peaks and in dips. Those at the Fermi level are averaged over about 0.1 eV, so beside a steep edge they take in its tail.", "The rest of the states lies in shells that aren't named, such as most elements' outer s, or in no orbital, as between the atoms. Most metals' empty p shells aren't projected on, so their neighbours' counts and shares take in part of that weight.", "The d shell of La is wide enough to take in part of the neighbours' states, so its weight in the filled states and at the Fermi level can be too high.", "The f shell of La is empty in the free atom, so its count is mixed in from other states, and its weight in the filled states and at the Fermi level depends much on the projection."], "values": {"filled_shells": {"La 5d": {"electrons_per_atom": 2.3, "centre_eV": -2.11, "lower_mark_eV": -5.9, "upper_mark_eV": -0.3}, "La 4f": {"electrons_per_atom": 0.2, "centre_eV": -1.59, "lower_mark_eV": -4.4, "upper_mark_eV": -0.2}, "Ni 3d": {"electrons_per_atom": 8.9, "centre_eV": -2.02, "lower_mark_eV": -2.9, "upper_mark_eV": -1.1}, "Zn 3d": {"electrons_per_atom": 9.9, "centre_eV": -7.63, "lower_mark_eV": -7.8, "upper_mark_eV": -7.4}, "Al 3p": {"electrons_per_atom": 2.7, "centre_eV": -2.65, "lower_mark_eV": -6.1, "upper_mark_eV": -0.5}}, "states_at_the_fermi_level_per_eV_per_atom": 0.8, "mean_states_per_eV_per_atom_in_ranges_from_the_fermi_level": {"−1.5 to 0 eV": 0.67, "−0.3 to 0 eV": 0.49, "0 to 0.3 eV": 0.98, "0 to 1.5 eV": 0.64}, "shares_at_the_fermi_level_percent": {"La 5d": 40, "Al 3p": 23, "Ni 3d": 18, "La 4f": 3, "the rest": 15}, "states_at_the_fermi_level_per_eV_per_atom_of_its_element": {"La 5d": 1.28, "La 4f": 0.11, "Ni 3d": 0.57, "Zn 3d": 0.016, "Al 3p": 0.75}}, "structure": {"cell": {"a": 4.275, "c": 15.213}, "sites": [["La", "3a", 0, 0, 0], ["Ni", "3a", 0, 0, 0.1839], ["Zn", "3a", 0, 0, 0.799], ["Al", "3a", 0, 0, 0.5169]], "relaxed_in": "r²SCAN", "starting_structure": "a calculated one from the Alexandria database"}, "ground_state": {"method": "r²SCAN", "program": "our DFT code", "energy_above_hull_meV_per_atom": 80, "magnetic_order": "none"}, "notes_on_the_results": {"notes": ["Within 1.5 eV of the Fermi level the density of states, per eV and atom and averaged over about 0.1 eV, is highest (1.02) at +0.10 eV. It stays above half of that from −0.13 to +0.42 eV. Within 1.5 eV of the Fermi level it is lowest (0.26) at the upper end of that range."]}, "run_times": {"this_property": ["Our DFT code, r²SCAN single point with density of states (4 atoms, 10×10×10 k-mesh, 18×18×18 k-mesh for the density of states): 35 s on 4 vCPUs (AMD EPYC)."]}}